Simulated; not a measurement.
{"material": "amorphous Hf₅₉La₄₁ oxynitride with 29% N", "family": "amorphous high-κ oxides", "design": {"base": "Hf", "second": "La", "second_percent": 41, "third": null, "third_percent": 0, "fourth": null, "fourth_percent": 0, "nitrogen": 29}, "nominal_atomic_percent": {"Hf": 22.98, "La": 15.97, "N": 17.71, "O": 43.35}, "method": "One cell of this glass, which learned potentials quenched from the melt and DFT then relaxed. One cell's values scatter about the glass's. Springs kept the hot anions from pairing. So fast a quench leaves more disorder than a real glass has, and the composition may really crystallise or unmix. VASP then calculated the cells in r²SCAN+rVV10 at one k-point, without spin. A cell counts as relaxed if no force is over 0.15 eV/Å. A learned potential proposes how the ions follow a strain or a field, and directions in which it slides are pinned. That can leave one cell's modulus a fifth too high. The moduli are Voigt's averages, an upper bound. Neighbours are counted within 1.32 times the cation's usual distance to its three nearest anions, and their means are over the cations. The mean bond length averages each kind of bond's median. The formation energy is from the elements' crystals and molecules, whose runs had their own cutoff and k-meshes, with no correction. The electrons' responses are plain r²SCAN's. The spectrum is of independent electrons on a finer mesh, with the empty bands raised by HSE06's shift. Tauc's line is fitted where α is 30,000 to 200,000 per cm, and no gap is given where it ends well below the cells' lowest transitions. The index is at 633 nm, from ε∞ in a finite field, with that spectrum's dispersion.", "check_against_measurements": {"summary": "Against measurements on dense films and bulk glasses of oxides and oxynitrides, this method's mean error, and its root-mean-square error in a change, were: density 1% low and 5% (45 cases); Young's modulus 18% low and 21% (29 cases); index 1% high and 3% (34 cases); dielectric constant κ 3% low and 37% (76 cases); Tauc gap 13% low and 23% (31 cases, and 1 with no value). Over amorphous materials of all sorts, they were 1% high and 2% for 50 bond lengths, and 1% high and 13% for 53 coordination numbers. No formation energy or thermal conductivity was compared.", "properties": {"density": {"bar": "met", "least_change_taken_as_resolved": "12%"}, "Young's modulus": {"bar": "missed, with an error in a change of 21% (23% among films), against a bar of 11% and 64% for predicting no change", "least_change_taken_as_resolved": "26%"}, "refractive index": {"bar": "missed, with an error in a change of 4.1% among films, against a bar of 3.5% and 19% for predicting no change", "least_change_taken_as_resolved": "7%"}, "dielectric constant κ": {"bar": "missed, with an error in a change of 37% (45% among films), against a bar of 15% and 90% for predicting no change", "least_change_taken_as_resolved": "57%"}, "Tauc gap": {"bar": "missed, with an error in a change of 23%, against a bar of 9% and 39% for predicting no change", "least_change_taken_as_resolved": "26%"}, "mean bond length": {"bar": "missed, with an error in a change of 2.7% among films, against a bar of 2% and 22% for predicting no change", "least_change_taken_as_resolved": "4%"}, "mean coordination number": {"bar": "missed, with an error in a change of 13% (15% among films), against a bar of 10% and 69% for predicting no change", "least_change_taken_as_resolved": "17%"}}}, "known_limit": "In the comparison with measurements, five of nine films with much La or Zr had a calculated κ of 1.6 to 1.8 times the measured one, though two of LaLuO₃ had a third too little. So a rise in κ that comes from adding either may not be real.", "atoms_in_the_cell": {"Hf": 23, "La": 16, "N": 18, "O": 43}, "density_g_per_cm3": 8.167, "youngs_modulus_gpa": 106.717, "mean_coordination": 6.154, "mean_bond_length_angstrom": 2.29, "formation_energy_ev_per_atom": -3.096, "static_dielectric_constant": 24.025, "refractive_index": 2.278, "tauc_gap_ev": 3.724, "bulk_modulus_gpa": 98.704, "shear_modulus_gpa": 40.429, "electronic_dielectric_constant": 4.934, "hse06_gap_between_levels_at_gamma_ev": 3.293, "failures": [], "structure_from_the_learned_potential": {"cubic_cell_side_angstrom": 11.423, "positions_angstrom": {"Hf": [[3.382, 1.516, 9.554], [7.482, 8.339, 1.906], [6.49, 11.286, 5.871], [6.802, 8.097, 4.848], [4.284, 3.273, 4.25], [0.674, 6.182, 7.031], [1.228, 6.07, 3.357], [7.323, 2.213, 3.816], [10.627, 8.956, 1.469], [9.366, 4.202, 6.915], [4.094, 10.206, 10.957], [10.706, 3.514, 3.664], [2.15, 7.955, 0.026], [3.857, 9.582, 3.227], [9.458, 0.655, 8.465], [6.749, 5.185, 4.694], [6.516, 0.039, 9.167], [7.644, 8.862, 10.497], [3.507, 0.334, 6.397], [1.947, 1.451, 3.218], [9.852, 7.36, 4.187], [3.837, 5.821, 6.192], [0.536, 0.172, 0.262]], "La": [[3.135, 4.989, 9.541], [0.925, 2.559, 6.73], [1.298, 10.178, 8.793], [4.496, 8.598, 7.803], [5.426, 2.809, 0.617], [0.898, 3.88, 0.71], [6.466, 5.736, 9.867], [9.334, 3.397, 10.076], [4.611, 6.436, 1.978], [6.31, 2.818, 7.432], [10.585, 7.057, 10.021], [8.498, 0.475, 0.576], [1.312, 9.004, 5.279], [9.207, 8.926, 7.348], [9.946, 11.276, 4.066], [8.761, 5.269, 1.535]], "N": [[1.122, 1.618, 1.444], [3.147, 8.726, 9.792], [8.483, 10.383, 9.566], [5.471, 6.844, 5.442], [5.115, 0.659, 10.616], [10.554, 5.638, 3.17], [0.483, 9.08, 11.292], [7.773, 0.556, 7.294], [10.441, 10.942, 1.662], [7.973, 3.768, 5.412], [5.105, 0.334, 7.61], [5.978, 4.034, 3.225], [10.064, 2.563, 7.836], [3.643, 9.084, 1.214], [9.09, 7.929, 0.523], [2.387, 11.36, 10.609], [2.283, 1.044, 7.89], [7.624, 6.663, 3.364]], "O": [[4.679, 10.512, 5.006], [10.554, 5.461, 8.117], [2.295, 10.905, 3.636], [0.098, 7.972, 7.87], [5.827, 8.777, 3.153], [10.405, 9.18, 5.301], [2.173, 6.327, 1.605], [6.419, 7.252, 0.489], [8.991, 8.977, 3.168], [0.365, 6.818, 5.187], [10.726, 10.863, 7.575], [7.087, 1.827, 1.861], [0.323, 1.712, 4.463], [2.518, 7.27, 6.694], [3.724, 2.326, 2.575], [7.169, 10.006, 0.806], [3.175, 5.128, 4.323], [5.114, 4.216, 5.964], [0.217, 8.07, 2.985], [2.134, 4.733, 7.249], [5.719, 1.781, 5.089], [7.395, 4.192, 11.279], [11.023, 4.303, 5.686], [10.153, 3.366, 1.676], [1.205, 3.945, 3.095], [9.292, 2.047, 3.761], [8.559, 7.174, 5.773], [8.108, 7.416, 9.176], [7.809, 1.57, 9.858], [2.717, 9.96, 6.89], [1.427, 6.331, 10.398], [7.868, 4.404, 8.389], [10.358, 5.14, 11.16], [7.62, 0.127, 4.218], [4.756, 3.18, 9.191], [2.246, 3.003, 10.353], [2.949, 8.0, 3.853], [2.945, 1.983, 5.206], [5.813, 9.52, 9.675], [6.909, 9.355, 6.427], [10.574, 0.99, 10.445], [4.695, 6.175, 8.136], [4.559, 5.112, 0.122]]}}, "structure_relaxed_by_dft": {"cubic_cell_side_angstrom": 11.39, "positions_angstrom": {"Hf": [[3.351, 1.47, 9.511], [7.445, 8.359, 1.913], [6.47, 11.274, 5.863], [6.743, 8.12, 4.857], [4.315, 3.264, 4.234], [0.665, 6.118, 6.991], [1.227, 6.048, 3.388], [7.323, 2.186, 3.762], [10.615, 8.921, 1.459], [9.343, 4.235, 6.864], [4.097, 10.132, 10.954], [10.608, 3.505, 3.683], [2.151, 7.861, 0.063], [3.813, 9.547, 3.238], [9.439, 0.662, 8.437], [6.787, 5.192, 4.681], [6.485, 0.039, 9.163], [7.648, 8.845, 10.474], [3.479, 0.32, 6.38], [1.926, 1.502, 3.244], [9.791, 7.337, 4.161], [3.836, 5.785, 6.168], [0.557, 0.23, 0.263]], "La": [[3.119, 4.947, 9.505], [0.905, 2.541, 6.726], [1.268, 10.103, 8.781], [4.479, 8.545, 7.78], [5.388, 2.803, 0.558], [0.87, 3.942, 0.735], [6.438, 5.752, 9.834], [9.305, 3.403, 10.0], [4.625, 6.375, 2.035], [6.279, 2.807, 7.46], [10.562, 7.029, 9.987], [8.496, 0.514, 0.599], [1.276, 8.969, 5.302], [9.162, 8.899, 7.321], [9.96, 11.22, 4.03], [8.692, 5.265, 1.51]], "N": [[1.118, 1.657, 1.455], [3.159, 8.644, 9.799], [8.492, 10.367, 9.541], [5.426, 6.842, 5.4], [5.09, 0.655, 10.591], [10.517, 5.629, 3.165], [0.496, 8.985, 11.227], [7.728, 0.578, 7.293], [10.452, 10.92, 1.623], [8.126, 3.761, 5.212], [5.061, 0.388, 7.608], [5.991, 4.071, 3.194], [10.01, 2.571, 7.753], [3.614, 9.032, 1.242], [9.064, 7.915, 0.514], [2.39, 11.302, 10.577], [2.228, 0.997, 7.857], [7.61, 6.699, 3.357]], "O": [[4.685, 10.429, 5.029], [10.534, 5.419, 8.133], [2.275, 10.903, 3.694], [0.078, 7.941, 7.823], [5.778, 8.75, 3.134], [10.328, 9.138, 5.276], [2.182, 6.27, 1.633], [6.425, 7.232, 0.493], [9.014, 8.976, 3.093], [0.336, 6.818, 5.176], [10.703, 10.849, 7.518], [7.01, 1.798, 1.83], [0.28, 1.717, 4.497], [2.497, 7.22, 6.673], [3.713, 2.346, 2.567], [7.14, 10.017, 0.791], [3.179, 5.092, 4.305], [5.187, 4.23, 5.928], [0.224, 8.031, 2.975], [2.147, 4.685, 7.228], [5.726, 1.788, 5.064], [7.367, 4.188, 11.213], [11.05, 4.379, 5.711], [10.11, 3.399, 1.684], [1.165, 3.905, 3.139], [9.27, 1.949, 3.56], [8.496, 7.115, 5.768], [8.113, 7.409, 9.14], [7.78, 1.588, 9.826], [2.721, 9.899, 6.897], [1.42, 6.234, 10.419], [7.819, 4.419, 8.291], [10.304, 5.119, 11.125], [7.616, 0.101, 4.227], [4.768, 3.172, 9.202], [2.235, 2.961, 10.317], [2.902, 7.956, 3.854], [2.95, 2.005, 5.208], [5.807, 9.494, 9.654], [6.863, 9.334, 6.469], [10.565, 1.05, 10.398], [4.691, 6.141, 8.112], [4.529, 5.113, 0.12]]}}, "run_times": ["melt and quench on the learned potential PET-MAD-S 1.6 (with VASP's single points, to correct its pressure), 6 runs (100 to 103 atoms): 8,427 to 10,723 s each on 4 vCPUs (AMD EPYC, Intel Xeon).", "r²SCAN+rVV10 relaxation in VASP, 6 runs (100 to 103 atoms): 544 to 3,971 s each on 16 vCPUs (AMD EPYC, Intel Xeon).", "r²SCAN response to a field in VASP, 4 runs (100 to 103 atoms): 3,270 to 4,370 s each on 16 vCPUs (AMD EPYC).", "r²SCAN+rVV10 force constants in VASP, 4 runs (100 to 103 atoms): 1,036 to 1,336 s each on 16 vCPUs (AMD EPYC, Intel Xeon).", "r²SCAN+rVV10 elastic constants in VASP, 6 runs (100 to 103 atoms): 2,015 to 4,732 s each on 16 vCPUs (AMD EPYC, Intel Xeon).", "HSE06 levels in VASP, 4 runs (100 to 103 atoms): 394 to 566 s each on 16 vCPUs (AMD EPYC, Intel Xeon).", "r²SCAN optical spectrum in VASP, 4 runs (100 to 103 atoms): 792 to 1,797 s each on 16 vCPUs (AMD EPYC, Intel Xeon)."]}